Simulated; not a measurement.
{"formula": "NiRu4Ir5", "space_group": "P4/mmm", "property": "optical response and colour of a metal", "method": {"name": "r²SCAN", "program": "dft", "known_error": "In our tests on 21 metals, its reflectance near 633 nm missed the measured one by 4 percentage points in the median, but by 19 to 28 in copper, TiN and AuAl₂, and in an earlier test by 38 in VN."}, "notes": ["The spectrum is that of independent particles, without local fields or spin–orbit coupling. The free electrons' damping isn't calculated, but taken as 0.1 eV. The transitions between bands are smeared by 0.1 eV, and their lifetimes, which would smooth peaks and dips, are left out.", "A reflectance is a flat surface's at normal incidence, and the colour is that of its mirror reflection in daylight. They and ε are means over polarisations. The film is free-standing and has that mean ε, and the sunlight is AM1.5G. The sphere is far smaller than the wavelength, and a value for a range is a mean over photon energy.", "These are the figures of the magnetic order that is given, and can change much with that order. The plasma energy and colour can be far off if the moments are false.", "The lowest plasmon is taken as the first energy at which ε₁ rises through zero with an ε₂ under 2, or under 5 if that zero is sharp."], "caution": "The crystal's structure or ground state is in some doubt; see the notes after the results.", "values": {"unscreened_plasma_energy_of_free_electrons_eV": 7.48, "least_unscreened_plasma_energy_over_polarisations_eV": 5.72, "polarisation_of_plasmon_and_onset": "across c", "lowest_plasmon_eV": null, "interband_onset_eV": null, "reflectance_percent": {"450 nm": 74, "550 nm": 74, "633 nm": 74, "650 nm": 74}, "permittivity_at_633_nm": {"ε1": -22, "ε2": 41}, "interband_ε2": {"0.5 eV": 216, "0.75 eV": 109, "1 eV": 66, "1.25 eV": 51, "1.5 eV": 46, "2 eV": 40, "3 eV": 21, "5 eV": 5.9}, "plasmonic_quality_−ε1/ε2_at_633_nm": 0.53, "colour_CIELAB": {"L*": 89, "a*": 0, "b*": 0, "C*": 0}, "sunlight_absorbed_by_an_opaque_piece_percent": 21, "daylight_through_a_10_nm_film_percent": 9, "width_of_hyperbolic_range_eV": 0.0, "absorption_of_a_small_sphere_in_water_um2_per_um3": {"400 to 700 nm": 6.7, "700 to 1350 nm": 1.9}, "mean_interband_ε2_from_800_to_2500_nm": 85}, "structure": {"cell": {"a": 2.69, "c": 18.771}, "sites": [["Ni", "1a", 0, 0, 0], ["Ru", "2g", 0, 0, 0.1932], ["Ru", "2g", 0, 0, 0.398], ["Ir", "1d", 0.5, 0.5, 0.5], ["Ir", "2h", 0.5, 0.5, 0.0952], ["Ir", "2h", 0.5, 0.5, 0.2969]], "relaxed_in": "r²SCAN", "starting_structure": "a calculated one from the Alexandria database"}, "ground_state": {"method": "r²SCAN", "program": "dft", "energy_above_hull_meV_per_atom": 26, "magnetic_order": "ferromagnetic", "kind_of_order_is_decided_in_this_method": false}, "notes_on_the_results": {"notes": ["The free electrons' plasma energy is 7.48 eV (8.2 across c and 5.7 along c). The plasmon is given for light polarised across c, where the crystal conducts best. That polarisation's ε₁ first rises through zero at 9.56 eV, but with an ε₂ of 2.7 that is too damped to count as a plasmon. With such a loss a zero counts only if its width is under a fifth of its energy, and this one's width is 7.85 eV. That polarisation has no plasmon up to 24 eV.", "For light polarised across c, the ε₂ of the transitions between bands is already over 1 at 0.3 eV, the lowest energy that is looked at, so no onset is given.", "The absorption of a small sphere of it in water has no strong, clear peak between 0.5 and 5 eV, but rises to 42 μm² per μm³ by 5 eV. The sphere's plasmon needs ε₁ near −3.5 and a small ε₂.", "The remaining notes are on the crystal's structure and ground state.", "The magnetic order is undecided, since the lowest states are too close to rank with confidence. DFT often gives a metal weak moments that the real one lacks, so this one's may not be real."]}, "run_times": {"this_property": ["r²SCAN single point with independent-particle optics (10 atoms, 676 k-points, 338-point k-mesh for the optics, 183 bands, k·p interpolation between the k-points, spin-polarised): 2.0 min on 16 vCPUs (Intel Xeon)."]}}